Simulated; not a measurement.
{"formula": "GaAl8", "space_group": "I4/mmm", "property": "optical response and colour of a metal", "method": {"name": "r²SCAN", "program": "dft", "known_error": "In our tests on 21 metals, its reflectance near 633 nm missed the measured one by 4 percentage points in the median, but by 19 to 28 in copper, TiN and AuAl₂, and in an earlier test by 38 in VN."}, "notes": ["The spectrum is that of independent particles, without local fields or spin–orbit coupling. The free electrons' damping isn't calculated, but taken as 0.1 eV. The transitions between bands are smeared by 0.1 eV, and their lifetimes, which would smooth peaks and dips, are left out.", "A reflectance is a flat surface's at normal incidence, and the colour is that of its mirror reflection in daylight. They and ε are means over polarisations. The film is free-standing and has that mean ε, and the sunlight is AM1.5G. The sphere is far smaller than the wavelength, and a value for a range is a mean over photon energy. The dip is the lowest clear local minimum from 390 to 750 nm, and its place is only rough.", "The lowest plasmon is taken as the first energy at which ε₁ rises through zero with an ε₂ under 2, or under 5 if that zero is sharp. The strongest peak of energy loss can lie far higher. Over 8 eV ε₁ often grazes zero, so the plasmon can be many eV wide, and another zero could have counted. Its energy hasn't been tested against measurement."], "structure": {"cell": {"a": 8.53, "c": 3.961}, "sites": [["Ga", "2a", 0, 0, 0], ["Al", "8h", 0.3322, 0.3322, 0], ["Al", "8i", 0.3346, 0, 0]], "relaxed_in": "r²SCAN", "starting_structure": "a calculated one from the Alexandria database"}, "values": {"unscreened_plasma_energy_of_free_electrons_eV": 11.13, "least_unscreened_plasma_energy_over_polarisations_eV": 11.06, "polarisation_of_plasmon_and_onset": "none, as they are those of the mean ε", "lowest_plasmon_eV": 15.6, "interband_onset_eV": null, "reflectance_percent": {"450 nm": 91, "550 nm": 89, "633 nm": 87, "650 nm": 87}, "permittivity_at_633_nm": {"ε1": -56, "ε2": 37}, "dip_in_reflectance": {"wavelength_nm": 740, "reflectance_percent": 81}, "interband_ε2": {"0.5 eV": 142, "0.75 eV": 83, "1 eV": 38, "1.25 eV": 22, "1.5 eV": 26, "2 eV": 32, "3 eV": 7.1, "5 eV": 1.3}, "plasmonic_quality_−ε1/ε2_at_633_nm": 1.5, "colour_CIELAB": {"L*": 96, "a*": -1, "b*": -1, "C*": 1}, "sunlight_absorbed_by_an_opaque_piece_percent": 10, "daylight_through_a_10_nm_film_percent": 6, "width_of_hyperbolic_range_eV": 0.0, "absorption_of_a_small_sphere_in_water_um2_per_um3": {"400 to 700 nm": 2.6, "700 to 1350 nm": 1.0}, "mean_interband_ε2_from_800_to_2500_nm": 54}, "ground_state": {"method": "r²SCAN", "program": "dft", "energy_above_hull_meV_per_atom": 26, "magnetic_order": "none"}, "notes_on_the_results": {"notes": ["The free electrons' plasma energy is 11.13 eV (11.1 across c and 11.3 along c). With the transitions between bands, the lowest plasmon lies at 15.60 eV, where the mean ε₁ rises through zero and ε₂, with the free electrons' part, is 0.06.", "Up to 8 eV, the mean ε₂ of the transitions between bands has a local peak of 48 at 1.8 eV. It is already over 1 at 0.3 eV, the lowest energy that is looked at, so no onset is given. A clear window, in which it stays under 1 just above the plasmon, is looked for only where the plasmon lies under 5 eV.", "Between 0.5 and 5 eV, a small sphere of it in water absorbs with its most prominent peak at 1.68 eV, where its cross-section for each volume is 2.5 μm² per μm³ and ε is −25 + 34i for the polarisation that absorbs most. By 5 eV that cross-section has risen further, to 20. The sphere's plasmon needs ε₁ near −3.5 and a small ε₂."]}, "run_times": {"this_property": ["r²SCAN single point with independent-particle optics (9 atoms, 375 k-points, 66 bands, k·p interpolation between the k-points): 69 s on 4 vCPUs (AMD EPYC)."]}}